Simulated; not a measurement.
{"formula": "Fe2TiO5", "space_group": "C2/c", "property": "refractive index and optical absorption", "method": {"name": "r²SCAN+U by independent particles, moved to HSE06's gap, without excitons, local fields, phonons or spin–orbit coupling", "program": "dft", "known_error": "We have no test on magnets, and in our tests on 54 other crystals with direct gaps over 1.2 eV, it missed the refractive index measured below the gap by 3% on average."}, "notes": ["In a magnet one shift for all transitions is crude, and those within an ion's own shell, which colour many such crystals, are missing.", "The onsets share the error of HSE06's gap. In our tests on 44 magnetic insulators of 3d metals, HSE06 missed the measured gap, mostly an edge of absorption, by 0.7 eV on average, and was usually too wide.", "The remaining notes are on the crystal's structure and ground state.", "A real form can lie above another if it is made at high pressure or temperature. DFT can also misrank two forms, as r²SCAN puts rutile above anatase, and hcp Co above bcc.", "In our tests on oxides, the gap in r²SCAN with a U missed measured ones by 0.5 eV on average, and was about as often too wide as too narrow.", "r²SCAN+U can choose the wrong magnetic order, or give one to a crystal that really has none."], "values": {"refractive_index_at_long_wavelengths": 2.35, "electronic_permittivity": 5.53, "refractive_index_at_589_nm": 2.48, "refractive_index_at_589_nm_by_polarisation": {"along c": 2.41, "perpendicular to the bc plane": 2.5, "along b": 2.53}, "birefringence_at_long_wavelengths": 0.108, "birefringence_at_589_nm": 0.113, "abbe_number": 13, "onset_of_direct_absorption_at_1_per_μm_eV": 3.47, "onset_above_band_gap_eV": 0.05, "onset_of_direct_absorption_at_10_per_μm_eV": 3.76, "direct_absorption_at_589_nm_per_μm": 0, "efficiency_of_an_ideal_solar_cell_0.5_μm_thick_by_direct_absorption_percent": 1.3}, "measured": ["Measured on Fe2TiO5 (pseudobrookite, Cmcm): refractive index 2.39 (at 589 nm)."], "structure": {"cell": {"a": 10.143, "b": 5.028, "c": 7.053, "beta": 111.07}, "sites": [["Fe", "8f", 0.1353, 0.4954, 0.2282], ["Ti", "4a", 0, 0, 0], ["O", "4e", 0, 0.8135, 0.25], ["O", "8f", 0.0824, 0.3333, 0.4505], ["O", "8f", 0.1849, 0.1523, 0.1503]], "relaxed_in": "r²SCAN+U (U = 2.5 eV on Fe and 1.4 eV on Ti)", "starting_structure": "a calculated one from the Materials Project"}, "ground_state": {"method": "r²SCAN+U", "program": "dft", "energy_above_hull_meV_per_atom": 32, "magnetic_order": "antiferromagnetic"}, "notes_on_the_results": {"notes": ["Every transition is moved up by 0.93 eV, which makes the least direct gap 3.44 eV, as in HSE06. The band gap in HSE06 is 3.42 eV, and without phonons nothing is absorbed between the two.", "The transition across r²SCAN+U's least direct gap is weak: its Kane energy 2|p|²/m is 0.32 eV, as a mean over polarisations. The first transition at that point whose mean Kane energy is 1 eV or more lies 1.49 eV higher.", "Some polarisation reaches 1 per μm at 3.44 eV, and at 3.62 eV all of them do, a spread of 0.18 eV.", "Up to 10 eV, the mean ε₂, smoothed, has a peak of 8.0 at 4.9 eV.", "The remaining notes are on the crystal's structure and ground state.", "Another structure of this formula, one from the Materials Project in space group Cmc2_1, lies 13 meV per atom below the crystal."]}, "run_times": {"this_property": ["HSE06 single point with band energies (32 atoms, 24 k-points, bands at 4 k-points, spin-polarised): 7.4 min on 16 vCPUs (AMD EPYC).", "r²SCAN+U single point with independent-particle optics, 2 runs (32 atoms, 120 k-points, spin-polarised): 1.7 min (1 k-point for the optics, 106 empty bands) and 60 min (140 empty bands) on 16 vCPUs (AMD EPYC).", "Together these used 19 vCPU-hours."]}}